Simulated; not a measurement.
{"formula": "ScBO3", "space_group": "R-3c", "property": "dielectric response", "method": {"name": "r²SCAN perturbation theory, at 0 K", "program": "dft", "known_error": "In our tests against measurements, in r²SCAN, electronic permittivities under 5, in transition metals' compounds, were typically 10% off (4 crystals), and static ones under 20 were 4% off (85, mostly measured at room temperature)."}, "notes": ["The indices and the reflectance, at normal incidence, hold well below the gap and above the vibrations, and the polarisability is by Clausius and Mossotti's relation. A single permittivity is a mean over directions, and the single index and the reflectance follow from the mean electronic permittivity. The principal indices are listed lowest first, and the birefringence is their spread.", "Tensors have x along a and y in the plane of a and b, and a Born tensor is that of the atom at its site's listed position, with a row for each direction of the field.", "The listed frequencies are harmonic, at Γ and transverse, with each degenerate set given once. Stability away from Γ wasn't calculated.", "The remaining notes are on the crystal's structure and ground state.", "The gap in r²SCAN is typically 20 to 30% too narrow, by our tests."], "values": {"static_permittivity": 13.1, "electronic_permittivity": 3.63, "ionic_permittivity": 9.49, "refractive_index": 1.9, "principal_refractive_indices": [1.848, 1.931, 1.931], "birefringence": 0.083, "reflectance_below_the_gap": 0.097, "electronic_polarisability_Å3_per_formula_unit": 5.58, "static_permittivity_tensor": [[13.4, 0, 0], [0, 13.4, 0], [0, 0, 12.6]], "electronic_permittivity_tensor": [[3.73, 0, 0], [0, 3.73, 0], [0, 0, 3.42]], "born_charges_e": [{"site": "Sc", "mean": 4.03, "tensor": [[3.97, 0.07, 0], [-0.07, 3.97, 0], [0, 0, 4.13]]}, {"site": "B", "mean": 2.33, "tensor": [[3.06, 0, 0], [0, 3.06, 0], [0, 0, 0.87]]}, {"site": "O", "mean": -2.12, "tensor": [[-2.76, 0, 0], [0, -1.93, -0.65], [0, -0.63, -1.67]]}], "infrared_active_frequencies_cm-1": [188, 228, 274, 340, 349, 630, 708, 1212], "permittivity_that_each_adds": [1.69, 1.71, 0.13, 3.85, 1.12, 0.09, 0.23, 0.66], "other_optical_frequencies_cm-1": [246, 314, 378, 392, 481, 635, 748, 935, 935, 1235], "highest_polar_longitudinal_frequency_cm-1": 1383}, "measured": ["Measured: refractive index 1.78 (at 589 nm, least principal value, handbook value in mineralogists' notation).", "Measured: refractive index 1.872 (calcite type, in the basal plane)."], "structure": {"cell": {"a": 4.763, "c": 15.301}, "sites": [["Sc", "6b", 0, 0, 0], ["B", "6a", 0, 0, 0.25], ["O", "18e", 0.2893, 0, 0.25]], "relaxed_in": "r²SCAN", "starting_structure": "a measured one from the Crystallography Open Database"}, "ground_state": {"method": "r²SCAN", "program": "dft", "energy_above_hull_meV_per_atom": 0, "magnetic_order": "none"}, "notes_on_the_results": {"notes": ["Of the 9.49 that the ions add to the mean permittivity, 3.85 comes from the vibration at 340 cm⁻¹ (kinetic energy 53% O and 42% Sc), 1.71 from that at 228 cm⁻¹ (61% O and 36% Sc) and 1.69 from that at 188 cm⁻¹ (62% O and 37% Sc). The polar vibrations' mean frequency, weighted by what each adds and taken over inverse squares, is 274 cm⁻¹.", "The lowest optical vibration's kinetic energy is 62% O and 37% Sc, and the highest one's 76% B and 24% O.", "The structure's symmetry forbids piezoelectricity."]}, "run_times": {"this_property": ["r²SCAN DFPT Γ-point phonons, permittivity and Born charges with their ground state (10 atoms, 108 k-points): 95 s on 16 vCPUs (AMD EPYC)."]}}